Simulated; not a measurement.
{"formula": "SrMn2As2", "space_group": "P-3m1", "property": "relaxed structure and ground state", "method": {"name": "optB86b-vdW", "program": "VASP 6.6.1", "in_general": "The crystal is relaxed with density functional theory in VASP, a plane-wave PAW code, using optB86b-vdW, a nonlocal van der Waals functional, with spin. DFT starts from a learned potential's guess (PET-MAD or PET-OMat) where that lies near the starting structure, and from the starting structure too where the guess goes far. A few collinear magnetic orders are tried wherever a moment survives, and the relaxation keeps the starting symmetry unless such an order lowers it. All this is at 0 K, for perfectly ordered crystals, without zero-point energy, spin–orbit coupling or a Hubbard U. VASP gives the energies, forces and stresses, and our own optimiser moves the atoms and the cell, with the stress corrected for the finite cutoff.", "caveats": ["This functional's exchange is a GGA's, which makes a magnetic insulator's gap far too narrow, or closes it. In our test rev-vdW-DF2 gave NiCl₂ 1.0 eV, where HSE06 gave 4.2."]}, "notes": ["This functional's exchange is a GGA's, which makes a magnetic insulator's gap far too narrow, or closes it. In our test rev-vdW-DF2 gave NiCl₂ 1.0 eV, where HSE06 gave 4.2."], "values": {"volume_Å3_per_atom": 21.82, "density_g_per_cm3": 5.29, "formation_energy_eV_per_atom": -0.579, "band_gap_eV": 0.0, "magnetic_order": "antiferromagnetic", "net_spin_moment_μB_per_formula_unit": 0.0, "largest_atomic_spin_moment_μB": 3.48}, "structure": {"cell": {"a": 4.18, "c": 7.207}, "sites": [["Sr", "1a", 0, 0, 0], ["Mn", "2d", "1/3", "2/3", 0.389], ["As", "2d", "1/3", "2/3", 0.7248]], "relaxed_in": "optB86b-vdW", "starting_structure": "a calculated one from the Materials Project", "before_relaxation": {"space_group": "P-3m1", "cell": {"a": 4.076, "c": 7.351}, "sites": [["Sr", "1a", 0, 0, 0], ["Mn", "2d", "1/3", "2/3", 0.3877], ["As", "2d", "1/3", "2/3", 0.718]]}}, "notes_on_the_results": {"notes": ["Relaxed SrMn₂As₂: space group P-3m1, 5 atoms in the primitive cell, 21.82 Å³ per atom, 5.29 g/cm³", "Neighbours: Sr has 6 As at 3.12 Å [SrAs₆ octahedron, angles 84 to 96°]. Mn has 4 As (1 at 2.42 and 3 at 2.55 Å) and 3 Mn at 2.90 Å [MnAs₄ tetrahedron]. As has 4 Mn (1 at 2.42 and 3 at 2.55 Å) and 3 Sr at 3.12 Å. The shortest Sr–Mn distance is 3.70 Å.", "Formation energy: −0.579 eV per atom, from fcc Sr (space group Fm-3m), antiferromagnetic γ-Mn (space group I4/mmm, not its usual form) and grey As (space group R-3m).", "Magnetism: antiferromagnetic, with no net moment. Spins are opposed in all of the Mn–Mn pairs at 2.90 Å and in none at 4.18 Å. The spins form alternating (001) layers, 1.6 to 5.6 Å apart. The moments within atomic spheres, whose radii are about 0.4 of each atom's shortest bond and so grow with it, are Mn ±3.48 μB.", "This is the lowest state found from 21 collinear starts. On one structure close to the final one, rougher runs with fewer k-points give the states these energies in meV per Mn, by the share of Mn–Mn pairs that are opposed: this order (all at 2.90 Å and all at 6.10 Å), −376; all at 2.90 Å and none at 6.10 Å, −362; 2/3 at 2.90 Å and 2/3 at 6.10 Å, −293; 1/3 at 2.90 Å and 1/3 at 6.10 Å, −162; parallel, 0. With each relaxed and with the full k-points, this state lies 295 meV per Mn below parallel spins. The list leaves out further states, from −35 up.", "Band gap (optB86b-vdW): none, as the valence and conduction bands overlap, by at least 0.17 eV. The density of states at the Fermi level, averaged over about 0.1 eV, is 0.26 per eV per atom."]}, "run_times": {"this_calculation": ["The learned potential PET-OMat, first guess at the structure, which DFT may not use (5 atoms): 8 s on 4 vCPUs (Intel Xeon).", "VASP, optB86b-vdW single point, 27 runs: from 32 s (5 atoms, 75 k-points, spin-polarised, light settings) to 4.8 min (10 atoms, 144 k-points, spin-polarised, light settings) on 16 vCPUs, summing to 58 min.", "The learned potential PET-OMat, finite-difference Hessian to precondition DFT's relaxation, 5 runs: from 10 s to 14 s (both of those: 5 atoms) on 4 vCPUs (AMD EPYC), summing to 54 s.", "VASP, optB86b-vdW relaxation, 5 runs (spin-polarised): from 4.9 min (5 atoms, 243 k-points, 5 steps) to 24 min (10 atoms, 120 k-points, 6 steps) on 16 vCPUs, summing to 50 min.", "VASP, optB86b-vdW single point with band energies (5 atoms, 450 k-points, bands at 616 k-points, spin-polarised): 6.9 min on 16 vCPUs (Intel Xeon).", "Together these used 31 vCPU-hours."]}}